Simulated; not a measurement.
{"formula": "Ba2Ag(BO3)2", "space_group": "C2/m", "property": "orbital make-up of the electronic states", "method": {"name": "r²SCAN, with Löwdin's projections of the states", "program": "our DFT code", "known_error": "In our tests on 61 crystals, our DFT code and VASP agreed within 0.05 eV on a centre and 1 point on a share nine times in ten, but another choice of orbitals often changes a share by 10 to 60% of itself, and typically moves a centre by 0.1 eV, or by 0.3 for an early metal's d and 0.7 for a metal's p."}, "notes": ["Our DFT code projects the states on free atoms' orbitals, made orthogonal by Löwdin's method, and our own script averages over energy, so counts and shares are approximate.", "A shell's centre is the mean energy of the middle 80% of its filled states, over all its element's atoms, and its marks are the means around their 10% and 90% points. Its count includes its share of the bonds, so a formally empty shell has one too.", "What a shell has below the lowest energy that is counted, as in the 2s bands of N, O and F, is left out, so its count can be short.", "Energies are from the valence-band top, and states are counted down to −12 eV, or −17 for Ba 5p. A shell may have gaps between its marks, so its centre is a mean and needn't be a level. Weight in a distant band can pull a mark far out, and the centre too.", "The shares of the highest filled and the lowest empty state are means over any states that are degenerate with them. Those within 0.3 eV can differ, since a flatter band nearby can outweigh that state.", "The rest of the states lies in shells that aren't named, such as most elements' outer s, or in no orbital, as between the atoms. Most metals' empty p shells aren't projected on, so their neighbours' counts and shares take in part of that weight.", "The empty d shell of Ba is projected on for the shares, and not for the counts.", "The d shell of Ba is wide enough to take in part of the neighbours' states, so its weight in the filled states can be too high.", "These states are calculated without spin–orbit coupling, which would split Ba 5p.", "The remaining notes are on the crystal's structure and ground state.", "r²SCAN can choose the wrong magnetic order, or give one to a crystal that really has none."], "caution": "The crystal's structure or ground state is in some doubt; see the notes after the results.", "values": {"filled_shells": {"Ag 4d": {"electrons_per_atom": 9.5, "centre_eV": -3.66, "lower_mark_eV": -5.7, "upper_mark_eV": -1.7}, "Ba 5p": {"electrons_per_atom": 5.9, "centre_eV": -11.16, "lower_mark_eV": -11.4, "upper_mark_eV": -10.0}, "B 2p": {"electrons_per_atom": 1.1, "centre_eV": -4.71, "lower_mark_eV": -6.2, "upper_mark_eV": -2.9}, "O 2p": {"electrons_per_atom": 5.1, "centre_eV": -3.16, "lower_mark_eV": -6.1, "upper_mark_eV": -1.1}}, "shares_within_0.3_eV_of_the_valence_band_top_percent": {"O 2p": 56, "Ag 4d": 36, "B 2p": 2, "Ba 5d": 2, "the rest": 5}, "shares_within_0.3_eV_of_the_conduction_band_bottom_percent": {"O 2p": 55, "Ag 4d": 38, "Ba 5d": 1, "B 2p": 1, "the rest": 4}, "shares_of_the_highest_filled_state_percent": {"O 2p": 60, "Ag 4d": 34, "B 2p": 2, "Ba 5d": 1, "the rest": 4}, "shares_of_the_lowest_empty_state_percent": {"O 2p": 50, "Ag 4d": 40, "B 2p": 2, "Ba 5d": 2, "the rest": 5}}, "structure": {"cell": {"a": 10.589, "b": 5.175, "c": 6.362, "beta": 115.42}, "sites": [["Ag", "2a", 0, 0, 0], ["Ba", "4i", 0.1963, 0, 0.7003], ["B", "4i", 0.481, 0, 0.2366], ["O", "4i", 0.3405, 0, 0.1606], ["O", "8j", 0.0594, 0.2729, 0.2813]], "relaxed_in": "r²SCAN", "starting_structure": "a calculated one from the Open Quantum Materials Database"}, "ground_state": {"method": "r²SCAN", "program": "our DFT code", "energy_above_hull_meV_per_atom": 0, "magnetic_order": "antiferromagnetic"}, "notes_on_the_results": {"notes": ["The highest energy at which Ba 5p holds most of the states is −10.88 eV, and the next band begins 3.55 eV above that.", "The remaining notes are on the crystal's structure and ground state.", "Without a U, the gap in r²SCAN of a compound with moments on an open d shell can be several times too narrow."]}, "run_times": {"this_property": ["Our DFT code, r²SCAN single point with density of states, 2 runs (22 atoms, 120 k-points, 600-point k-mesh for the density of states, spin-polarised): 2.7 to 3.3 min each on 16 vCPUs (AMD EPYC).", "Of these, the runs added for the analysis of the shells (methods run: r²SCAN) used 43 vCPU-minutes.", "Of these, the runs added for the analysis of the band edges (methods run: r²SCAN) used 52 vCPU-minutes.", "A calculation may also rest on runs that weren't added for it."]}}